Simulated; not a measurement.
{"title": "Selective deposition: MoCl₅ [molybdenum pentachloride] on a layer of the inhibitor Si(nPr)(OMe)₃ [trimethoxy(propyl)silane] on bare cubic TaN(100), distorted", "layer": {"each_molecule_binds_by": "Si(nPr)(OMe)₃ → SiC₆H₁₅O₃* + ½ H₂", "molecules_in_the_full_cell": 2, "molecules_per_nm2": 1.3, "note": "The layer is taken as given here, whether or not it would form and last at a process's temperature."}, "notation": "A star marks what is bound to the surface, and an inhibitor's group is written as its formula in square brackets.", "series": [{"series": "Selective deposition: MoCl₅ [molybdenum pentachloride] on a layer of Si(nPr)(OMe)₃ [trimethoxy(propyl)silane] on each surface", "what_changes": "the surface"}, {"series": "Selective deposition: each precursor on a layer of Si(nPr)(OMe)₃ [trimethoxy(propyl)silane] on bare cubic TaN(100), distorted", "what_changes": "the precursor"}, {"series": "Selective deposition: MoCl₅ [molybdenum pentachloride] on a layer of each inhibitor on bare cubic TaN(100), distorted", "what_changes": "the inhibitor"}], "method": {"slab": "The slab was cut from the bulk crystal, with 3 atomic layers. The lowest is held at the bulk's places. The best arrangements from annealing with the learned potential PET-MAD-S were at most 0.01 eV lower in DFT. Learned potentials proposed the layer's packing. For this record DFT relaxed all but the 32 held atoms of the slab's 146 (Ta₄₈Si₂C₁₂H₃₀N₄₈O₆), in a periodic cell of 12.41 by 12.41 Å at 90° (1.54 nm²) that is 25 Å high. Those atoms and that height are the full layer's.", "dft": "Plane-wave PAW DFT, with a cutoff of 540 eV (around which the plane waves fade out), a 3×3 mesh of k-points centred on Γ, Gaussian smearing of 0.2 eV and a dipole correction. Each gas is one molecule in a box, at the same cutoff. Structures were converged on r²SCAN+rVV10's own forces, to 0.05 eV/Å, or at worst 0.1, unless a doubt says otherwise, by our optimiser, in which a learned potential only chooses the next point. Each energy is then a single point with a search for lower electronic states, magnetic ones included. The values in optB88-vdW and rev-vdW-DF2 are such single points on r²SCAN+rVV10's structures, and not those methods' own minima or saddles.", "search": "The structures were proposed by the potential PET-MAD (PET-MAD-S 1.6, learned from r²SCAN without spin), with D3(BJ) added. It would flatten this face, so its forces on the face's atoms were shifted to vanish at the clean slab's structure in DFT. For binding, the whole precursor was dropped on the layer from up to 32 starts, and the lowest were briefly annealed with the layer. A reaction's own start counts as bound too, unless the potential's way in to it has a hump that would hinder it. A lower start behind such a hump is noted, or listed as a reaction if it binds by over 1.8 eV. Each search's energies count from the lowest, in DFT, of a few forms of the layer alone, among them any lower one that it had itself made. These reactions were searched, unless a note says otherwise: the sort that is fastest on the clean face and up to two others, at the roomiest places that the layer leaves, and the likeliest of a few sorts of attack on the inhibitor. For each, the precursor was lowered into the layer from up to 32 starts, held with its bonds half made, and annealed. The lowest structures were climbed to saddles, or scanned along those bonds. Where the top was low, the precursor was also drawn back out by stages, to look for a higher point on its way in. DFT then converged the best path's top and its products, but didn't follow the path between them. A saddle has a negative curvature in DFT along the reacting bonds, and may have soft unstable motions besides. Where none was reached, the top is a structure that springs held, without the springs' energy, which can lie above or below the true saddle. Where the way in has a top too, the values are for the one whose free energy at 500 K is estimated to be higher, and each rate takes whichever is higher by its own method and temperature. A second learned potential also annealed some of the best structures, and its structure is used where DFT found that clearly lower. A lower pose or path, or another reaction altogether, may exist.", "states": "All of these are r²SCAN+rVV10's, unless a key names another method. An atom's number is its place in the cell, and a bonded neighbour is any atom within about 1.3 times the sum of the covalent radii, which at a saddle can be a mere contact. Energies count from the surface before the step, with any arriving gas far away. Atoms' moments are Hirshfeld's. The dipole is the whole cell's, and is positive where its positive end is on top. The room above a site is the mean distance to the inhibitors' nearest heavy atom from points 1.5, 3 and 4.5 Å above it, each counted up to 6 Å. Positions are those of the precursor and the atoms that hold it, with the vacuum along +z.", "rates": "Rates are by transition-state theory, from each named method's energies on r²SCAN+rVV10's structures, with a value for each temperature. The spread is the range of the methods' logarithms. rev-vdW-DF2 and optB88-vdW are close kin, so their agreement shows little. Gases are ideal, with their translation, rigid rotation, symmetry number and spin. Vibrations from the clean face are r²SCAN+rVV10's harmonic ones for the same sort of state without the inhibitor, so they leave out any entropy that crowding takes. Estimated vibrations come from a rule of ours, which turns a gas's rigid motions into soft vibrations and is fitted to calculated ones, so their prefactors are only typical ones. On 919 calculated states, most of them outside that fit, it misses the free energy's thermal part by 12% on average (about 13-fold in a rate at 280 °C), and by far more with bulky ligands, so it's shifted to match a like calculated state where there is one. Every site is taken to cover 0.2 nm², to match the calculated one, to ignore its neighbours and to trap each molecule that strikes it while it's empty. Desorption follows from that by detailed balance. “At once” marks a constant over kT/h, about 10¹³ s⁻¹, where this theory fails and no spread is given. A reaction's rate is how fast an unreacted site is converted for good, if that were its only reaction. A product can fall back until its by-product leaves, or until a further step uses it up, which is assumed to take a second. Only the time that a site spends unreacted is counted, so a rate can exceed that step's. The rate includes the wait for a molecule, so it can't exceed the collisions, and methods that all reach that limit may still differ on the barrier. Tunnelling, other conformers and a weakly bound molecule's free gliding are left out, so the spread isn't the whole error. These are single steps on an ideal face, and not rates of growth."}, "known_errors": ["This method's transition states missed our check against measurements: r²SCAN+rVV10 put 18 of 19, mostly of small molecules on silicon and metals, lower against the gas than experiments do, and was off by 0.38 eV on average (76% of their mean size, or 3.7 decades in a rate at 250 °C), and rev-vdW-DF2 by 0.30 eV (59%). A second check judged r²SCAN+rVV10's mean errors by pass marks that we fixed beforehand. Its measurements are mostly of small molecules, and its desorptions mostly of weakly bound ones, near 200 K. The 55 free-energy barriers to desorption from metals were 22% off, mostly too high, which passes, but is no better than guessing one value for all (rev-vdW-DF2 was 30% off, mostly too low, and misses). Without Au and Ag r²SCAN+rVV10's error is 32%, which would miss. The 31 on bare oxides and graphite were 18% off, which passes (rev-vdW-DF2 was 29% off, and misses). The 20 prefactors of desorption were 1.5 decades off, mostly too high, which only just passes, but is no better than guessing one value for all. The 16 free-energy barriers to a first reaction on metals were 26% off, mostly too low, which misses (rev-vdW-DF2 was 26% off, mostly too low, and misses). The 14 free-energy barriers to a layer's decomposition on metals were 51% off, mostly too high, which misses, and is no better than guessing one value for all (rev-vdW-DF2 was 50% off, and misses). The worst was four times too high, in a perfect layer that left its fragments no free site, and 3 more layers gave no value. The 10 chances that a precursor reacts at a collision were 4.2 decades off, too high in 8, which misses, and is no better than guessing one value for all (rev-vdW-DF2 was 4.0 decades off, too high in 8, and misses). About half of those references are our estimates from the dose that saturates a face, whereas the calculation is for its best site. The 12 chances that H₂ or CH₄ reacts at a collision with a metal were 1.6 decades off, too high in 12, which passes (rev-vdW-DF2 was 1.0 decades off, too high in 10, and passes). The 43 full layers' densities were 27% off, which misses. On metals the outcome was right for 42 of 43 molecules that react on heating, and 18 of 27 that leave whole, which misses. Another 5 of its slowest cases hadn't ended. No rate was checked for a precursor of Mo, Ru or Hf, on a native oxide, or for any precursor on a layer.", "The layer is one packing in a small periodic cell, on an ideal slab, and a missing molecule repeats in every cell. A real layer has a range of gaps, and boundaries and dirt, and can spread aside to make room. A co-reactant can also change it, as by hydrolysing a silane's remaining ligands. So these numbers don't say whether a real film grows. No barrier in a layer has been checked against a measurement.", "Forty cases on layers were searched again, from another seed and with twice the effort. In r²SCAN+rVV10, 76 bound states moved by 0.06 eV on average (5% of the binding), and three were lower by 0.2 to 0.9 eV. 126 reactions' tops moved by 0.15 eV (13% of their mean distance from the gas's level): 12 were lower by 0.2 to 1.3 eV, and 14 higher by 0.2 to 1.0. So the fastest rate at 250 °C moved over a hundredfold on 17 of 75 faces. Both searches share their potentials and their rules for sites, and can miss the same path.", "Outside the rates, energies are electronic ones, extrapolated to no smearing, with no zero-point, thermal or entropy terms and no spin–orbit coupling. They hold for this slab and coverage, and the slab's size wasn't varied for this case.", "These are calculated steps on ideal slabs, and no forecast of whether or where a film grows, even where the methods agree. A rule that we built on such steps called 22 of 50 published cases of selective deposition rightly (44%), where always saying “no selectivity” gets 25.", "The TaN(100) slab isn't in its lowest form. The values here count from the slab as it was prepared, unless they say otherwise. We didn't test whether a state has taken a lower form.", "Our TaN(100) has only three planes, which may be too few. "], "doubts": ["Real cubic TaN has vacancies. This perfect, thin slab distorts, which lifts one top N in four and lowers the energy by about 0.17 eV for each top Ta. That pattern is this cell's, not a measured one, and an adsorbate can change it."], "on_the_full_layer": {"doubts": ["Some of these results are doubtful; see the notes after them."], "the_layer_alone": {"room_above_the_roomiest_site_Å": 3.9, "moments_muB": {"cell": -0.33}, "work_function_eV": 2.46, "cell's_moment_by_method_muB": {"r²SCAN+rVV10": 0.3, "rev-vdW-DF2": 0.0, "optB88-vdW": 0.0}, "dipole_e_Å": 1.07}, "binding": {"doubts": ["Some of these results are doubtful; see the notes after them."], "value": {"quantity": "adsorption energy of the whole precursor, which is negative where it binds", "eV": {"r²SCAN+rVV10": -6.41, "optB88-vdW": -5.72, "rev-vdW-DF2": -5.58}, "agreement": "The slab's 3 methods with dispersion agree on the sign, and span 0.83 eV, or 13% of r²SCAN+rVV10's value."}, "held_by": "bonding of its Cl to the face's Ta and bonding of its Mo to the face's N", "shortest_distances_Å": {"its Cl to the face's Ta": 2.39}, "height_of_its_Mo_above_the_undisturbed_layer's_highest_heavy_atom_Å": -2.5, "bader_charge_of_the_bound_molecule_e": -1.72, "notes": ["In optB88-vdW the atoms' moments differ much from r²SCAN+rVV10's in the bound precursor and the layer alone.", "In rev-vdW-DF2 the atoms' moments differ much from r²SCAN+rVV10's in the bound precursor and the layer alone."], "notes_on_the_results": {"doubts": ["The program warned of the electronic state or energy of the bound precursor (unconfirmed state)."]}}, "reactions": [{"sort": "scission of its Mo–Cl bond", "equation": "MoCl₅ → MoCl₄* + Cl*", "outcome": "Its products didn't keep their bonds as DFT relaxed them."}], "not_searched": ["No further reaction was searched, since in the learned potential the precursor reacts freely with the face itself."], "note_on_the_rates": "The bound precursor hardly leaves at these temperatures, so its metal is taken up however slowly it then reacts.", "rates": {"celsius": [250, 400, 550], "gas_pressure_Pa": 10, "log10_collisions_with_a_site_per_second": [4.1, 4.1, 4.0], "the_whole_molecule": {"vibrations": "estimated", "entropy_of_adsorption_J_per_mol_K_at_400_C_and_1_bar": -225, "desorption": {"log10_prefactor_per_second_at_400_C": 19.6, "arrhenius_activation_energy_eV_at_400_C": {"r²SCAN+rVV10": 6.27, "rev-vdW-DF2": 5.43, "optB88-vdW": 5.57}, "log10_rate_constant_per_second": {"r²SCAN+rVV10": [-40.8, -27.3, -18.8], "rev-vdW-DF2": [-32.7, -21.0, -13.7], "optB88-vdW": [-34.1, -22.1, -14.5], "spread": [8.1, 6.3, 5.1]}}, "log10_share_of_sites_taken_if_it_did_not_react": {"r²SCAN+rVV10": [0.0, 0.0, 0.0], "rev-vdW-DF2": [0.0, 0.0, 0.0], "optB88-vdW": [0.0, 0.0, 0.0], "spread": [0.0, 0.0, 0.0]}}}, "notes_on_the_results": {"doubts": ["The single point of the layer alone lies 0.07 eV below the run that made its structure, so the two are probably in different electronic states.", "No reaction with lasting products was found, which doesn't show that there is none."]}}, "on_the_layer_with_one_molecule_missing": {"the_layer_alone": {"room_above_the_roomiest_site_Å": 5.2, "moments_muB": {"cell": 0.25}, "work_function_eV": 2.75, "dipole_e_Å": 0.82}, "binding": {"value": {"quantity": "adsorption energy of the whole precursor, which is negative where it binds", "eV": {"r²SCAN+rVV10": -7.97, "optB88-vdW": -7.32, "rev-vdW-DF2": -7.23}, "agreement": "The slab's 3 methods with dispersion agree on the sign, and span 0.74 eV, or 9% of r²SCAN+rVV10's value."}, "held_by": "bonding of its Cl to the face's Ta and bonding of its Mo to the face's N", "shortest_distances_Å": {"its Cl to the face's Ta": 2.41}, "height_of_its_Mo_above_the_undisturbed_layer's_highest_heavy_atom_Å": -1.0, "bader_charge_of_the_bound_molecule_e": -1.79, "notes": ["optB88-vdW's values are less sure, since the program warned of the bound precursor (density in vacuum).", "In optB88-vdW the atoms' moments differ much from r²SCAN+rVV10's in the bound precursor and the layer alone.", "rev-vdW-DF2's values are less sure, since the program warned of the bound precursor (density in vacuum).", "In rev-vdW-DF2 the atoms' moments differ much from r²SCAN+rVV10's in the bound precursor and the layer alone."]}, "reactions": [{"sort": "scission of its Mo–Cl bond", "equation": "MoCl₅ → MoCl₄* + Cl*", "outcome": "The learned potential found no barrier to the change of bonds, and DFT didn't test that.", "values": [{"quantity": "reaction energy with all the products on the surface, from the layer and the gas apart", "eV": {"r²SCAN+rVV10": -7.23, "optB88-vdW": -6.38, "rev-vdW-DF2": -6.09}, "agreement": "The slab's 3 methods with dispersion agree on the sign, and span 1.14 eV, or 16% of r²SCAN+rVV10's value."}], "notes": ["In optB88-vdW the atoms' moments differ much from r²SCAN+rVV10's in the products on the surface and the layer alone.", "In rev-vdW-DF2 the atoms' moments differ much from r²SCAN+rVV10's in the products on the surface and the layer alone."], "states": [{"state": "the products on the surface", "energy_eV": -7.23, "lengths_Å": {"Mo122–Cl123": 4.05, "Cl123–Ta65": 2.39}, "height_of_its_Mo_above_the_undisturbed_layer's_highest_heavy_atom_Å": -0.5, "bonded_neighbours_Å": {"Ta65": "N81 2.18, N93 2.20, N84 2.20, N96 2.20, N49 2.27, Cl123 2.39", "Mo122": "Cl126 2.32, Cl127 2.46, Cl125 2.56, Cl124 2.59, Ta69 2.70", "Cl123": "Ta65 2.39"}, "bader_charges_e": {"Ta65": 2.16, "Mo122": 1.13, "Cl123": -0.65}, "moments_muB": {"cell": 3.46, "Ta65": 0.01, "Mo122": 2.3, "Cl123": 0.0}, "work_function_eV": 3.98, "dipole_e_Å": -0.25}], "positions_Å": {"the products on the surface": "N49 4.68 4.86 8.08; Ta65 4.64 4.62 10.34; Ta69 7.68 4.71 10.39; Ta70 7.73 7.65 10.34; Ta72 7.72 1.52 10.33; Ta73 10.95 4.59 10.29; N81 6.15 6.17 10.61; N84 6.23 3.10 10.45; N93 3.10 6.19 10.31; N96 3.09 3.05 10.30; Mo122 8.30 4.66 13.02; Cl123 4.27 4.44 12.70; Cl124 8.01 2.10 12.84; Cl125 8.28 7.21 12.83; Cl126 6.79 4.79 14.78; Cl127 10.75 4.50 12.81"}}, {"sort": "the reaction of a pose as DFT relaxed it", "equation": "MoCl₅ → its products* (Mo–Cl parted)", "outcome": "A pose that the learned potential had reached from the gas, with springs keeping the precursor whole, reacted as DFT relaxed it. No barrier before that pose was searched for.", "doubts": ["Some of these results are doubtful; see the notes after them."], "values": [{"quantity": "reaction energy with all the products on the surface, from the layer and the gas apart", "eV": {"r²SCAN+rVV10": -6.98, "optB88-vdW": -6.29, "rev-vdW-DF2": -6.0}, "agreement": "The slab's 3 methods with dispersion agree on the sign, and span 0.98 eV, or 14% of r²SCAN+rVV10's value."}], "notes": ["optB88-vdW's values are less sure, since the program warned of the products on the surface (density in vacuum).", "In optB88-vdW the atoms' moments differ much from r²SCAN+rVV10's in the products on the surface and the layer alone.", "rev-vdW-DF2's values are less sure, since the program warned of the products on the surface (density in vacuum).", "In rev-vdW-DF2 the atoms' moments differ much from r²SCAN+rVV10's in the products on the surface and the layer alone."], "states": [{"state": "the products on the surface", "energy_eV": -6.98, "height_of_its_Mo_above_the_undisturbed_layer's_highest_heavy_atom_Å": -0.5, "bonded_neighbours_Å": {"Mo122": "Cl127 2.32, Cl124 2.46, Cl126 2.56, Cl123 2.58, Ta73 2.67"}, "bader_charges_e": {"Mo122": 1.13}, "moments_muB": {"cell": 2.58, "Mo122": 2.24}, "work_function_eV": 4.12, "dipole_e_Å": -0.39}], "notes_on_the_results": {"doubts": ["The program warned of the electronic state or energy of the products on the surface (density in vacuum, unconfirmed state)."]}}], "not_searched": ["No further reaction was searched, since in the learned potential the precursor reacts freely with the face itself."], "note_on_the_rates": "The bound precursor hardly leaves at these temperatures, so its metal is taken up however slowly it then reacts.", "rates": {"celsius": [250, 400, 550], "gas_pressure_Pa": 10, "log10_collisions_with_a_site_per_second": [4.1, 4.1, 4.0], "the_whole_molecule": {"vibrations": "estimated", "entropy_of_adsorption_J_per_mol_K_at_400_C_and_1_bar": -225, "desorption": {"log10_prefactor_per_second_at_400_C": 19.6, "arrhenius_activation_energy_eV_at_400_C": {"r²SCAN+rVV10": 7.83, "rev-vdW-DF2": 7.09, "optB88-vdW": 7.17}, "log10_rate_constant_per_second": {"r²SCAN+rVV10": [-55.8, -39.0, -28.3], "rev-vdW-DF2": [-48.7, -33.4, -23.8], "optB88-vdW": [-49.5, -34.1, -24.3], "spread": [7.1, 5.6, 4.5]}}, "log10_share_of_sites_taken_if_it_did_not_react": {"r²SCAN+rVV10": [0.0, 0.0, 0.0], "rev-vdW-DF2": [0.0, 0.0, 0.0], "optB88-vdW": [0.0, 0.0, 0.0], "spread": [0.0, 0.0, 0.0]}}, "reactions": [{"equation": "MoCl₅ → MoCl₄* + Cl*", "note": "No barrier was found on the path to its product. By r²SCAN+rVV10 at 250 °C its product mostly falls back, so its rate rests on the assumed further step, and would be higher if that is quicker.", "vibrations": "from the clean face and estimated", "log10_rate_of_first_reaching_its_product_per_site_per_second": {"r²SCAN+rVV10": [4.1, 4.1, 4.0], "rev-vdW-DF2": [2.0, 4.0, 4.0], "optB88-vdW": [3.8, 4.1, 4.0], "spread": [2.1, 0.1, 0.0]}, "log10_rate_per_site_per_second_if_it_were_the_only_reaction": {"r²SCAN+rVV10": [-7.1, -5.5, -4.5], "rev-vdW-DF2": [-11.0, -8.5, -7.0], "optB88-vdW": [-9.0, -7.0, -5.7], "spread": [3.9, 3.0, 2.5]}}, {"equation": "MoCl₅ → its products* (Mo–Cl parted)", "note": "No barrier was found on the path to its product. By r²SCAN+rVV10 at 250 °C its product mostly falls back, so its rate rests on the assumed further step, and would be higher if that is quicker.", "vibrations": "estimated", "log10_rate_per_site_per_second_if_it_were_the_only_reaction": {"r²SCAN+rVV10": [-9.6, -7.5, -6.1], "rev-vdW-DF2": [-11.9, -9.2, -7.5], "optB88-vdW": [-9.9, -7.7, -6.3], "spread": [2.3, 1.7, 1.4]}}]}}, "run_times": ["annealing of the layer with the learned potential PET-MAD and D3(BJ), 2 runs (121 to 146 atoms): 210 to 445 s each on 16 vCPUs (AMD EPYC, Intel Xeon).", "search for the precursor's poses on the layer with the learned potential PET-MAD and D3(BJ), 2 runs (127 to 152 atoms): 437 to 756 s each on 16 vCPUs (AMD EPYC, Intel Xeon).", "search for the precursor's reaction in the layer with the learned potential PET-MAD and D3(BJ), 2 runs (127 to 152 atoms): 1,719 to 2,476 s each on 16 vCPUs (AMD EPYC, Intel Xeon).", "r²SCAN+rVV10 relaxation of a molecule in the DFT code, with the learned potential PET-MAD choosing the steps (6 atoms): 104 s on 8 vCPUs (AMD EPYC).", "r²SCAN+rVV10 single point of a molecule in the DFT code, with a search for lower electronic states (6 atoms): 59 s on 8 vCPUs (AMD EPYC).", "r²SCAN+rVV10 relaxation, with the learned potential PET-MAD choosing the steps, 8 runs (127 to 152 atoms): 3,784 to 8,282 s each on 32 vCPUs (AMD EPYC, Intel Xeon).", "anneals by molecular dynamics, and relaxations with a learned potential, and not DFT, 2 runs (127 to 152 atoms): 143 to 167 s each on one shared H100.", "r²SCAN+rVV10 relaxation, with the learned potential PET-MAD choosing the steps, 4 runs (121 to 146 atoms): 146 to 1,512 s each on 16 vCPUs (AMD EPYC).", "r²SCAN+rVV10 single point, with a search for lower electronic states, 6 runs (121 to 152 atoms): 2,496 to 7,117 s each on 32 vCPUs (AMD EPYC, Intel Xeon).", "rev-vdW-DF2 single point, with a search for lower electronic states, 6 runs (121 to 152 atoms): 486 to 1,081 s each on 32 vCPUs (AMD EPYC, Intel Xeon).", "optB88-vdW single point, with a search for lower electronic states, 6 runs (121 to 152 atoms): 414 to 1,115 s each on 32 vCPUs (AMD EPYC, Intel Xeon).", "rev-vdW-DF2 single point of a molecule in the DFT code, with a search for lower electronic states (6 atoms): 35 s on 8 vCPUs (AMD EPYC).", "optB88-vdW single point of a molecule in the DFT code, with a search for lower electronic states (6 atoms): 36 s on 8 vCPUs (AMD EPYC)."]}